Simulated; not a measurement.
{"formula": "TlPrP2S7", "space_group": "P2_1/c", "property": "relaxed structure and formation energy", "method": {"name": "r²SCAN+rVV10", "program": "our DFT code"}, "notes": ["A learned potential took the relaxation's first steps, and DFT finished it. No distortion of lower symmetry was looked for, except any that an order of spins or orbitals brings, so the crystal may be unstable against one.", "The values with spin–orbit coupling rest on a further run, with no atom moved. All the others leave it out. In our tests on six compounds, our DFT code and VASP differed by 0.01 eV per atom on average in the coupling's effect on the formation energy.", "The hull is built from a list of measured and predicted phases of these elements, in the same method. Most of those were relaxed by a learned potential and then loosely by DFT, which in a few left the potential's cell as it was.", "A label such as P1 counts that element's sites, in the structure's order.", "Our list of phases has no other structure of this formula, so none was compared.", "Pr is calculated as trivalent, with its 4f electrons held in the core, so their moment and levels are left out. Its PAW file is pslibrary's, regenerated with an added f projector that was set by agreement with VASP.", "Holding 4f in the core leaves false steps in formation energy from one lanthanide to the next. The energy above the hull mostly cancels these steps. A frozen 4f shell overstates the lanthanides' contraction. In our r²SCAN tests against measured cells, insulators' volumes were typically 2% too large with Pr or Nd and 1 to 2% too small with Dy to Tm, against 0.5% too large with Y, La or Lu.", "The gap in r²SCAN+rVV10 is usually too narrow, but the 4f levels that are left out, above all Pr's and Tb's, can really lie inside a wide gap, and make the real one narrower still.", "Its values with spin–orbit coupling are our DFT code's without it, plus the changes that VASP finds in r²SCAN, since our DFT code can't add it with our PAW files that hold 4f electrons in the core."], "structure": {"cell": {"a": 9.668, "b": 12.28, "c": 9.052, "beta": 90.42}, "sites": [["Tl", "4e", 0.1044, 0.19, 0.1263], ["Pr", "4e", 0.355, 0.6432, 0.6085], ["P", "4e", 0.2209, 0.5982, 0.9776], ["P", "4e", 0.3108, 0.0387, 0.8006], ["S", "4e", 0.1219, 0.7038, 0.111], ["S", "4e", 0.1246, 0.5539, 0.7903], ["S", "4e", 0.1584, 0.5219, 0.4278], ["S", "4e", 0.2462, 0.0576, 0.5775], ["S", "4e", 0.3492, 0.1959, 0.8545], ["S", "4e", 0.4093, 0.6628, 0.9309], ["S", "4e", 0.479, 0.5601, 0.3178]], "relaxed_in": "r²SCAN+rVV10", "before_relaxation": {"source": "a calculated one from the Materials Project", "space_group": "P2_1/c", "cell": {"a": 9.896, "b": 12.525, "c": 9.137, "beta": 90.45}, "sites": [["Tl", "4e", 0.1035, 0.1893, 0.1282], ["Pr", "4e", 0.3563, 0.6428, 0.6078], ["P", "4e", 0.2243, 0.6, 0.9781], ["P", "4e", 0.3118, 0.0374, 0.8023], ["S", "4e", 0.1276, 0.7051, 0.11], ["S", "4e", 0.1308, 0.5559, 0.7905], ["S", "4e", 0.1628, 0.5221, 0.4295], ["S", "4e", 0.2478, 0.0542, 0.5787], ["S", "4e", 0.3508, 0.1925, 0.8532], ["S", "4e", 0.4086, 0.6643, 0.9307], ["S", "4e", 0.4777, 0.5583, 0.3206]]}}, "values": {"formation_energy_eV_per_atom": -0.899, "energy_above_hull_meV_per_atom": 0, "band_gap_eV": 2.73, "gap_is_direct": true, "least_direct_gap_eV": 2.73, "density_g_per_cm3": 3.9, "volume_Å3_per_atom": 24.42, "magnetic_order_without_4f_moments": "none", "formation_energy_with_spin_orbit_eV_per_atom": -0.885, "band_gap_with_spin_orbit_eV": 2.69, "least_direct_gap_with_spin_orbit_eV": 2.69, "dimensions_of_bonding": 3, "is_polar": false, "nearest_neighbours_Å": {"P–S": 2.0, "Pr–S": 2.91, "Tl–S": 3.21}, "neighbours": {"Tl": "8 S at 3.21 to 3.43 Å [1 more S at 3.92 Å]", "Pr": "8 S at 2.91 to 3.07 Å", "P1 and P2": "4 S at 2.00 to 2.13 Å", "S1, S3 and S5": "1 P at 2.02 to 2.03 Å, 1 Pr at 2.91 to 2.95 Å and 2 Tl at 3.21 to 3.43 Å", "S2": "1 P at 2.00 Å, 1 Pr at 2.99 Å and 1 Tl at 3.35 Å", "S4": "2 P at 2.12 and 2.13 Å (110° apart) and 1 Tl at 3.42 Å", "S6 and S7": "1 P at 2.03 Å and 2 Pr at 2.92 to 3.07 Å"}, "lowest_mixture_of_other_formulas": [{"formula": "PrPS4", "space_group": "I4_1/acd", "share_of_atoms": 0.545, "formation_energy_eV_per_atom": -1.267, "structure_is_from": "the Materials Project"}, {"formula": "Tl2P2S6", "space_group": "Immm", "share_of_atoms": 0.455, "formation_energy_eV_per_atom": -0.418, "structure_is_from": "the Materials Project"}], "energy_above_that_mixture_meV_per_atom": -18}, "notes_on_the_results": {"notes": ["Through its 8 S, Tl shares edges with 3 Tl, 2 Pr and 2 P, and corners with 3 Pr and 5 P. Through its 8 S, Pr shares edges with 2 Tl, 1 Pr and 4 P, and corners with 3 Tl and 2 Pr. Through its 4 S, P1 shares edges with 2 Pr, and corners with 4 Tl and 1 P (P–S–P 110°). Through its 4 S, P2 shares edges with 2 Tl and 2 Pr, and corners with 1 Tl and 1 P (P–S–P 110°).", "The formation energy is relative to hcp Tl, double hcp Pr, black P (measured enthalpies usually start from red P or else from white P, which lies higher) and orthorhombic S₈.", "The relaxed crystal is itself among the listed phases, one from the Materials Project, and the Materials Project or the COD lists a sample in its space group.", "No moments survive from a start with parallel spins.", "The band gap is direct, at Γ. The valence bands are as high at a point near k = (0.09, 0, 0.16), to within 0.01 eV. Here k is in the reciprocal axes of the conventional cell.", "In VASP's r²SCAN, the gap with spin–orbit coupling is 2.72 eV, against 2.75 eV without it."], "on_the_method": {"known_error": "On compounds with a large volume per atom in our tests, it missed measured formation enthalpies by 0.06 eV per atom and volumes by 1.7% on average. Its competing phases and elements may have used any of our builds. Put on one zero, their energies agreed within 0.13 meV per atom in nine of ten, but about one magnetic run in fifty ended in another state."}}, "run_times": {"relaxation_and_ground_state": ["The learned potential PET-OMat, first guess at the structure, which DFT may not use (44 atoms): 10 s on 4 vCPUs (AMD EPYC).", "Our DFT code, r²SCAN+rVV10 single point (44 atoms, 8 k-points, spin-polarised): 26 s on 16 vCPUs (AMD EPYC).", "Our DFT code, r²SCAN+rVV10 relaxation, 2 runs (44 atoms): 21 s (36 k-points, 2 steps) and 31 s (8 k-points, 9 steps) on 16 vCPUs (AMD EPYC).", "Our DFT code, r²SCAN+rVV10 single point with band energies, 3 runs (44 atoms, 12 k-points): from 10 s (bands at 6 k-points) to 41 s (bands at 54 k-points) on 16 vCPUs (AMD EPYC), summing to 70 s."]}}